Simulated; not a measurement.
{"formula": "Ti3NiAl2O", "space_group": "Fd-3m", "property": "surface energy and work function", "of": {"face": "(1 0 0)", "terminations": ["half a plane of Ti, with Ti at 0.73 Å beneath it as cut", "half a plane of Ti, with Ti at 0.73 Å beneath it as cut"]}, "method": {"name": "r²SCAN on a slab", "program": "dft", "known_error": "In our r²SCAN tests, work functions were 0.2 eV too low on average and up to 0.7 (37 faces of 16 crystals), and five elements' mean surface energies within 21% of measurement; compounds' are untested."}, "notes": ["The slab has no spin, so any moment that Ni would take up at the face is left out.", "The surface stress is rough: in our test on one face of a metal, it went from 0.8 to 1.9 N/m with the mesh and the thickness.", "The cut leaves half of one plane on each side, and a face that ends in a whole plane can have very different values.", "The cut breaks 21.9 Ti–Ti (2.97 to 3.01 Å), 18.7 Ti–Al (2.69 to 2.94 Å), 12.5 Ti–Ni (2.93 Å), 6.2 Al–Al (2.65 Å), 6.2 Ni–Al (2.45 Å) and 6.2 Ti–O (2.11 Å) bonds per nm², for the two new faces together.", "The slab's two sides end in the same planes, but their atoms may lie differently, so its energy and stress are their means, and any pair of numbers has one for each.", "The slab is bare and stoichiometric. A learned potential (PET-OMat) chose its cut and starting positions, from which r²SCAN relaxed it, with its middle held. A reconstruction may have been missed, and no other thickness was tried."], "values": {"mean_surface_energy_J_per_m2": 2.41, "work_function_eV": [3.5, 3.59], "mean_tensile_surface_stress_averaged_over_directions_N_per_m": 0.5, "outer_atoms_move_out_from_slab_middle_A": [{"Ti": -0.27}, {"Ti": -0.2}]}, "structure": {"origin_choice": 2, "cell": {"a": 11.32}, "sites": [["Ti", "48f", 0.4395, 0.125, 0.125], ["Ni", "16c", 0, 0, 0], ["Al", "32e", 0.2076, 0.2076, 0.2076], ["O", "16d", 0.5, 0.5, 0.5]], "relaxed_in": "r²SCAN", "starting_structure": "a measured one from the Crystallography Open Database", "slab": {"atoms": 56, "thickness_A": 11.3, "surface_cell": {"a": 8.0, "b": 8.0, "gamma": 90.0}}}, "ground_state": {"method": "r²SCAN", "program": "dft", "energy_above_hull_meV_per_atom": 0, "magnetic_order": "none"}, "notes_on_the_results": {"notes": ["Another cut of this face gives 2.31 J/m², as the mean of its two sides."]}, "run_times": {"this_property": ["The learned potential PET-OMat, first guess at the structure, which DFT may not use (28 atoms): 8 s on 4 vCPUs (AMD EPYC).", "The learned potential PET-OMat, screening and relaxations of candidate slabs, 4 runs: from 96 s (at most 112 atoms, 1 face) to 6.7 min (at most 112 atoms, 5 faces) on 16 vCPUs, summing to 15 min.", "r²SCAN relaxation in a fixed cell, 5 runs (cell with vacuum): from 1.9 min (56 atoms, 25 k-points, 6 steps) to 11 min (112 atoms, 15 k-points, 8 steps) on 16 vCPUs (Intel Xeon), summing to 23 min.", "r²SCAN single point, 8 runs: from 39 s (28 atoms, 588 k-points) to 4.2 min (112 atoms, 28 k-points, cell with vacuum) on 16 vCPUs, summing to 15 min.", "Together these used 14 vCPU-hours.", "These runs were for 5 cuts of its faces together."]}}